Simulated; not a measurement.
{"formula": "SiC", "space_group": "R3m", "property": "point defect", "of": {"defect": "B on Si's site", "site": ["Si", "3a", 0, 0, 0.2381]}, "method": {"name": "HSE06 supercell at one k-point, with the atoms held where r²SCAN left them after a search in PBEsol, and corrected for its size", "program": "VASP 6.6.1, with our DFT code for the band gap and the permittivities, and pydefect 0.10.1 for the correction", "known_error": "Only two deep acceptors' levels were checked, which were 0.06 and 0.13 eV deeper than measured."}, "notes": ["Only the nearest neighbours are listed, so longer bonds may be left out.", "The remaining notes are on the crystal's structure and ground state.", "The gap in r²SCAN is typically 20 to 30% too narrow, by our tests."], "caution": "Some of these results are doubtful; see the notes after them.", "structure": {"cell": {"a": 3.079, "c": 52.864}, "sites": [["Si", "3a", 0, 0, 0], ["Si", "3a", 0, 0, 0.0953], ["Si", "3a", 0, 0, 0.2381], ["Si", "3a", 0, 0, 0.381], ["Si", "3a", 0, 0, 0.5238], ["Si", "3a", 0, 0, 0.6191], ["Si", "3a", 0, 0, 0.8095], ["C", "3a", 0, 0, 0.0357], ["C", "3a", 0, 0, 0.131], ["C", "3a", 0, 0, 0.2739], ["C", "3a", 0, 0, 0.4168], ["C", "3a", 0, 0, 0.5595], ["C", "3a", 0, 0, 0.6548], ["C", "3a", 0, 0, 0.8453]], "relaxed_in": "r²SCAN", "starting_structure": "a calculated one from the Materials Project"}, "values": {"host_band_gap_eV": 2.74, "stable_charges": [0, -1], "transition_levels": [{"charges": "0/-1", "above_valence_band_eV": null, "below_conduction_band_eV": null}]}, "ground_state": {"method": "r²SCAN", "program": "our DFT code", "energy_above_hull_meV_per_atom": 0, "magnetic_order": "none"}, "notes_on_the_results": {"notes": ["Charges from +1 to −1 were calculated, in a supercell of 126 atoms whose images lie 9.2 Å apart. There, at one mean-value k-point, away from Γ, VASP relaxed ten defect structures with PBEsol, and then, with r²SCAN, the best at each charge that the defect held. A relaxation stops, often at its first step in the second functional, once it is predicted to gain under 4 meV more in the first or 8 meV in the second, and that gain is counted. One that runs out of steps may have up to 50 meV left. The size correction (after Kumagai and Oba) uses a static permittivity of 9.8 to 10.2 by axis. Of three sites it is on the one that is lowest at a charge of −1, by 0.02 and 0.06 eV in PBEsol. Its other charges were started only there, and on another site its levels may differ. Of the seven sites that Si has, only three were calculated.", "VASP then ran HSE06 on three of the defect's structures and on the perfect cell, with the atoms held. Those are the states that were stable in r²SCAN or might become so, and the hybrid hasn't tested any other charge. The valence-band top is the perfect cell's highest level, moved by r²SCAN's step from its k-point to the true top, and the gap of 2.7 eV is HSE06's by our DFT code.", "A carrier that is widely spread in r²SCAN isn't shown to be localised in the hybrid. In so small a cell its exchange with itself and the size correction then make its level too deep, so that isn't settled. In our tests such acceptors came out 0.15 to 0.35 eV deeper than measured.", "As the Fermi level rises through the gap, the defect's charge goes from 0 to −1. (0/−1) isn't settled, and came out 0.38 eV above the valence-band top and 2.36 eV below the conduction-band bottom. No positive state was found to be stable in the gap (though the crossing (+1/0) lies only 0.05 eV inside the valence band).", "Counting from the valence-band top, the study from r²SCAN's energies, in the same gap, has (0/−1) at 0.19 eV. Not all of that study's levels are settled.", "At a charge of −1, it has 4 C at 1.77 Å, where Si had 4 C at 1.89 Å. At a charge of 0, with one unpaired electron and 36% of the atoms' spin on four C, it has 4 C at 1.74 to 1.83 Å, where Si had 4 C at 1.89 Å.", "HSE06 often makes so wide a gap too narrow, by a few tenths of an eV or, in the widest, by over 2 eV, so levels may lie further from one edge or both than is given, and one just inside the true gap may be missed."]}, "run_times": {"this_property": ["Our DFT code, r²SCAN single point (14 atoms, 64 k-points): 6 s on 4 vCPUs (AMD EPYC).", "Our DFT code, HSE06 single point with band energies (14 atoms, 64 k-points, bands at 1 k-point): 23 s on 16 vCPUs (AMD EPYC).", "Our DFT code, r²SCAN single point with band energies (14 atoms, 169 k-points, bands at 4 k-points): 10 s on 4 vCPUs (AMD EPYC).", "Our DFT code, r²SCAN DFPT Γ-point phonons, permittivity and Born charges with their ground state (14 atoms, 64 k-points, further k-points of its own for the field's response): 23 s on 16 vCPUs (AMD EPYC).", "pydefect, finite-size charge corrections, 13 runs: 2 to 4 s each on 4 vCPUs, summing to 36 s.", "Its runs, timed or not, include those on the perfect crystal, and the semilocal search for the defect's structures."]}}